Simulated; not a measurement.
{"property": "XPS core-level shifts at a defect", "host": "hafnon, HfSiO₄", "formula": "HfSiO4", "space_group": "I4_1/amd", "defect": "N on a site of O next to Si on a site of Hf", "symbol": "N_O–Si_Hf(+3)", "charge": 3, "series": ["Core-level shifts of N in hafnon, HfSiO₄", "Core-level shifts of the host's atoms around a guest on a site of O next to Si on a site of Hf in hafnon, HfSiO₄"], "method": "Every value is calculated by DFT, and not measured, in the plane-wave PAW program VASP 6.6.1. The cell has 180 sites, on a lattice from r²SCAN in our DFT code, with one mean-value k-point, a cutoff of 410 eV and the PAW files Hf_sv_GW, N, O and Si_GW. The start is the lowest state of this charge in an earlier search of many sites, shapes and spins, in r²SCAN and HSE06. Its relaxation is in the meta-GGA r²SCAN, as a closed shell. That state's bonds, charges and core levels are used to choose at most three atoms, within 5.5 Å of the defect. On that structure, r²SCAN, the screened hybrid HSE06 and the GGA PBEsol give each one's binding energy as the difference of two total energies (ΔSCF), without and with a whole core hole. Its electron leaves the cell, the valence electrons relax, and the atoms and the other core electrons are held. The hole has no spin, and there is no spin–orbit coupling. Such an energy holds a constant of the PAW file, so only its shift is given, from a reference in the same supercell. Our own code aligns each cell with the perfect one by its far atoms' core levels, and takes out the potential of a charged defect's images, as Kumagai and Oba's point charges (Phys. Rev. B 89, 195205) in the crystal's calculated static permittivity. Bader charges are from critic2, with the smooth valence density summed in the whole density's basins, so they can differ from all-electron ones. The warm-ups start from neutral atoms' density, which in a charged cell draws a harmless warning from VASP's mixer (BRMIX).", "definitions": "A positive shift is to a higher binding energy. It's that between two peaks of one sample, with one Fermi level, in the limit of few defects. A defect that moves the Fermi level also moves all the peaks together, which isn't counted. A charged defect's own potential is counted, with no screening by free carriers or by a nearby defect of the other sign. The initial-state part is from the Kohn–Sham core level in the ground state, and the screening part is the rest, which is negative where the electrons screen the hole better than at the reference. The final state is the one that an SCF with a closed shell reached, and there are no satellites, widths or intensities. Few atoms lie beside a dilute defect, so a shift doesn't show that its peak could be seen. A small v is a vacancy.", "lab_check": "This method missed its lab check, whose mark was a mean miss of 25%. On 36 shifts of a host's atom with one or two known bonds changed, r²SCAN's mean miss was 0.63 eV, or 56% of the measured shifts' mean size (59% in HSE06 and 52% in PBEsol). Of the 34 that were measured at 0.3 eV or more, it gave 33 the right sign and 1 almost no shift, but it gave the smaller shift of Si–H in silicon the wrong sign. All are lines of O, C, Si, Ge or As, so no metal's line was checked, and none was measured at a lone defect in a bulk crystal. They are of the same bond at a surface, at an interface or in a film, where its strain, screening and charge differ. Our shift was too large in 13 of the 14 where our defect was charged (mostly O–H), and too small in 15 of the 22 where it was neutral. On 6 shifts between two forms of a guest, mostly in heavily doped or implanted samples, r²SCAN's mean miss was 2.55 eV (89%), with every sign right. Most of that miss is from two shifts in SiO₂ between forms of opposite charge, which it made about 2.5 times too large.", "known_error": "In our tests in r²SCAN, a cell about twice as large moved 35 shifts at 16 charged defects by a mean 0.02 eV (1.5% of their mean size) and at most 0.08, and 12 shifts at 6 neutral ones by a mean 0.04 eV (6%) and at most 0.15, at a deep defect in silicon. A cutoff of 600 eV with harder PAW files for the light elements moved 20 shifts by a mean 0.01 eV (0.7%). Like atoms' core levels in the perfect cells differ by up to 0.04 eV, and mostly by under 0.01, so a shift of under 0.1 eV means little. Searching 61 defects again, with three times the random moves, found a lower state at 7 of their 183 stable charges (4%).", "notes": ["In our tests on a few gas molecules, the frozen core of this PAW file for Si made Si 2p shifts about 10% larger than all-electron ΔSCF's in PySCF with bonds to F or Cl, and about 20% with bonds to O."], "lines": [{"line": "N 1s", "atom": "N2", "which": "the defect's own N", "neighbours_in_r²SCAN": "2 O at 1.46 Å, 1 Si at 1.85 Å and 1 Hf at 2.91 Å", "Bader_charge_in_r²SCAN_e": -0.28, "against": "the line of N_O(-1) in the same crystal", "shift_eV": {"r²SCAN": 8.11, "HSE06": 8.28, "PBEsol": 7.75}, "agreement_between_methods": "The three methods agree on the sign. They span 0.53 eV, or 7% of their mean size.", "parts_in_r²SCAN_eV": {"initial_state": 7.64, "screening": 0.47}, "alignment_and_images_included_in_r²SCAN_eV": 1.0, "reference_sites_in_r²SCAN": [{"neighbours": "1 Si at 1.64 Å and 2 Hf at 2.02 to 2.14 Å", "Bader_charge_e": -1.89}]}, {"line": "Si 2p", "atom": "Si1", "which": "part of the defect itself, on no site of Si's own or sharing one", "neighbours_in_r²SCAN": "4 O at 1.65 to 1.98 Å and 1 N at 1.85 Å", "Bader_charge_in_r²SCAN_e": 3.17, "against": "the line of Si in the perfect crystal", "shift_eV": {"r²SCAN": 2.53, "HSE06": 2.59, "PBEsol": 2.41}, "agreement_between_methods": "The three methods agree on the sign. They span 0.18 eV, or 7% of their mean size.", "parts_in_r²SCAN_eV": {"initial_state": 2.77, "screening": -0.24}, "alignment_and_images_included_in_r²SCAN_eV": 0.72, "reference_sites_in_r²SCAN": [{"neighbours": "4 O at 1.62 Å", "Bader_charge_e": 3.19}]}, {"line": "O 1s", "atom": "O4", "which": "the O whose bonds the defect changes most, or one of several such, which is on or near a site of its own, 1.5 Å from the nearest part of the defect", "neighbours_in_r²SCAN": "1 N at 1.46 Å, 1 Si at 1.74 Å and 1 Hf at 2.28 Å", "Bader_charge_in_r²SCAN_e": -1.03, "against": "the line of O in the perfect crystal", "shift_eV": {"r²SCAN": 3.28, "HSE06": 3.35, "PBEsol": 3.22}, "agreement_between_methods": "The three methods agree on the sign. They span 0.13 eV, or 4% of their mean size.", "parts_in_r²SCAN_eV": {"initial_state": 3.46, "screening": -0.18}, "alignment_and_images_included_in_r²SCAN_eV": 0.72, "reference_sites_in_r²SCAN": [{"neighbours": "1 Si at 1.62 Å and 2 Hf at 2.12 to 2.26 Å", "Bader_charge_e": -1.48}]}], "structure_in_r²SCAN": {"shape": "One Si lies 0.77 Å from an 8-fold site of Hf, with 4 O at 1.65 to 1.98 Å and 1 N at 1.85 Å. One N lies between the sites, with 2 O at 1.46 Å, 1 Si at 1.85 Å and 1 Hf at 2.91 Å. A 3-fold site of O is empty, 2.70 Å from the Si and 1.64 Å from the N. Those two atoms are 1.85 Å apart. Of the host's other atoms, these have drawn together: O–Si from 3.30 to 1.76 Å. Of the host's other atoms, these have drawn apart: O–Hf from 2.26 to 3.18 Å.", "largest_force_eV_per_Å": 0.02, "triplet_above_the_closed_shell_at_this_structure_and_k_point_eV": 4.32, "nearest_and_most_shifted_atoms": {"columns": "atom, x, y and z (Å from the defect's middle), Bader charge (e), and initial-state shift (eV; Hf 4f, N 1s, O 1s and Si 2p) from its own site in the perfect crystal, or for one of the defect's own atoms from its reference", "rows": ["Si1 -1.326 0.571 0.034 +3.17 +2.77", "N2 0.035 -0.590 -0.447 -0.28 +7.64", "O3 -0.584 -1.911 -0.482 -1.05 +2.87", "O4 0.416 -0.207 -1.807 -1.03 +3.46", "O5 -2.857 0.089 0.422 -1.59 +1.99", "O6 -0.871 2.082 -0.452 -1.59 +1.98", "O7 -0.874 1.085 1.676 -1.58 +1.66", "O8 -2.003 0.173 -1.780 -1.55 +1.45", "Hf9 2.669 -0.013 -1.543 +2.73 +1.13", "O10 3.747 -0.001 0.472 -1.51 +1.33", "Si11 3.189 0.007 1.974 +3.17 +1.16", "O12 2.343 1.259 2.510 -1.47 +0.55", "O13 2.420 1.983 -1.011 -1.48 +0.84", "O14 2.339 -1.232 2.536 -1.47 +0.56", "Si15 -0.877 0.019 -2.944 +3.17 +1.52", "O16 -0.813 -1.365 2.055 -1.47 -0.08", "O17 4.296 0.018 3.346 -1.60 +1.68"]}, "references": {"N_O(-1)": "One N lies on a 3-fold site of O, with 1 Si at 1.64 Å and 2 Hf at 2.02 to 2.14 Å."}, "primitive_cell_Å": ["3.2906 3.2906 2.9854", "-3.2906 -3.2906 2.9854", "3.2906 -3.2906 -2.9854"], "supercell_matrix": [[3, 1, 1], [-1, 0, 2], [-2, -3, -2]], "nearest_image_Å": 13.7}, "run_times": ["r²SCAN relaxation in VASP, with core levels and a triplet's single point, 2 runs (180 atoms): 1,244 to 1,528 s each on 16 vCPUs (Intel Xeon).", "r²SCAN relaxation of the perfect cell in VASP, with core levels (180 atoms): 632 s on 16 vCPUs (AMD EPYC).", "r²SCAN single point in VASP, and its Bader charges in critic2, 3 runs (180 atoms): 345 to 599 s each on 16 vCPUs (AMD EPYC, Intel Xeon).", "r²SCAN single points without a core hole and with each, in VASP, from a semilocal warm-up, 4 runs (180 atoms): 564 to 1,256 s each on 16 vCPUs (AMD EPYC).", "HSE06 single point without a core hole, in VASP, from a semilocal warm-up, 3 runs (180 atoms): 2,221 to 3,029 s each on 16 vCPUs (AMD EPYC).", "HSE06 single point with a core hole, in VASP, from a semilocal warm-up, 6 runs (180 atoms): 2,060 to 3,024 s each on 16 vCPUs (AMD EPYC, Intel Xeon).", "PBEsol single points without a core hole and with each, in VASP, from a semilocal warm-up, 4 runs (180 atoms): 499 to 884 s each on 16 vCPUs (AMD EPYC).", "PBEsol single point without a core hole, in VASP, from a semilocal warm-up (180 atoms): 259 s on 16 vCPUs (AMD EPYC)."]}